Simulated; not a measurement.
{"formula": "Sc2Zr4Ga3C3", "space_group": "C2/c", "property": "orbital make-up of the electronic states", "method": {"name": "r²SCAN, with Löwdin's projections of the states", "program": "our DFT code", "known_error": "In our tests on 61 crystals, our DFT code and VASP agreed within 0.05 eV on a centre and 1 point on a share nine times in ten, but another choice of orbitals often changes a share by 10 to 60% of itself, and typically moves a centre by 0.1 eV, or by 0.3 for an early metal's d and 0.7 for a metal's p."}, "notes": ["Our DFT code projects the states on free atoms' orbitals, made orthogonal by Löwdin's method, and our own script averages over energy, so counts and shares are approximate.", "A shell's centre is the mean energy of the middle 80% of its filled states, over all its element's atoms, and its marks are the means around their 10% and 90% points. Its count includes its share of the bonds, so a formally empty shell has one too.", "Energies are from the Fermi level, and states are counted down to −17 eV. A shell may have gaps between its marks, so its centre is a mean and needn't be a level. Weight in a distant band can pull a mark far out, and the centre too.", "Densities of states are of both spins, and are converged to about 5%, except beside narrow peaks and in dips. Those at the Fermi level are averaged over about 0.1 eV, so beside a steep edge they take in its tail.", "The rest of the states lies in shells that aren't named, such as most elements' outer s, or in no orbital, as between the atoms. Most metals' empty p shells aren't projected on, so their neighbours' counts and shares take in part of that weight.", "The d shell of Sc is wide enough to take in part of the neighbours' states, so its weight in the filled states and at the Fermi level can be too high."], "structure": {"cell": {"a": 9.974, "b": 5.757, "c": 14.706, "beta": 103.21}, "sites": [["Sc", "8f", 0.0506, 0.082, 0.9065], ["Zr", "8f", 0.1122, 0.4135, 0.0863], ["Zr", "8f", 0.2225, 0.4179, 0.4136], ["Ga", "4e", 0, 0.4988, 0.25], ["Ga", "8f", 0.207, 0.1233, 0.2505], ["C", "4c", 0.25, 0.25, 0], ["C", "8f", 0.0838, 0.2514, 0.5001]], "relaxed_in": "r²SCAN", "starting_structure": "a calculated one from the Open Quantum Materials Database"}, "values": {"filled_shells": {"Sc 3d": {"electrons_per_atom": 1.7, "centre_eV": -1.99, "lower_mark_eV": null, "upper_mark_eV": -0.4}, "Zr 4d": {"electrons_per_atom": 2.9, "centre_eV": null, "lower_mark_eV": null, "upper_mark_eV": -0.6}, "Ga 4s": {"electrons_per_atom": 1.2, "centre_eV": -5.86, "lower_mark_eV": -8.0, "upper_mark_eV": -2.8}, "Ga 4p": {"electrons_per_atom": 2.3, "centre_eV": -2.04, "lower_mark_eV": null, "upper_mark_eV": -0.6}, "C 2p": {"electrons_per_atom": 3.3, "centre_eV": -2.83, "lower_mark_eV": -4.0, "upper_mark_eV": -1.7}}, "states_at_the_fermi_level_per_eV_per_atom": 0.33, "mean_states_per_eV_per_atom_in_ranges_from_the_fermi_level": {"−1.5 to 0 eV": 0.6, "−0.3 to 0 eV": 0.29, "0 to 0.3 eV": 0.35, "0 to 1.5 eV": 0.38}, "shares_at_the_fermi_level_percent": {"Zr 4d": 49, "Sc 3d": 25, "Ga 4p": 15, "C 2p": 6, "Ga 4s": 2, "the rest": 4}, "states_at_the_fermi_level_per_eV_per_atom_of_its_element": {"Sc 3d": 0.49, "Zr 4d": 0.48, "Ga 4s": 0.022, "Ga 4p": 0.2, "C 2p": 0.074}}, "ground_state": {"method": "r²SCAN", "program": "our DFT code", "energy_above_hull_meV_per_atom": 76, "magnetic_order": "none"}, "notes_on_the_results": {"notes": ["Part of Zr 4d lies far down, among the s bands, which pull its lower mark down to −7.3 eV, and can pull its centre too, which comes out at −2.46 eV, so neither is given as a value.", "Part of Sc 3d lies far down, among the s bands, which pull its lower mark down to −6.6 eV, so that isn't given as a value.", "Part of Ga 4p lies far down, among the s bands, which pull its lower mark down to −6.2 eV, so that isn't given as a value.", "Within 1.5 eV of the Fermi level the density of states, per eV and atom and averaged over about 0.1 eV, is highest (1.11) at −0.80 eV. It stays above half of that from −1.33 to −0.63 eV. Within 1.5 eV of the Fermi level it is lowest (0.28) at −0.15 eV."]}, "run_times": {"this_property": ["Our DFT code, r²SCAN single point with density of states (24 atoms, 7×7×7 k-mesh, 14×14×14 k-mesh for the density of states): 4.2 min on 16 vCPUs (AMD EPYC)."]}}